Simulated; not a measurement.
{"fragment": "Ru(Me-amd)2", "formula": "RuC8H18N4", "abbreviations": {"Me-amd": "N,N'-dimethylacetamidinate, C4H9N2"}, "face": "Ru(0001)", "about": "Part of a network of reactions for the thermal atomic layer deposition of Ru on itself. The slab was cut from the crystal at rev-vdW-DF2's lattice (a = 2.711, c = 4.276 Å), and is 6.4 Å thick, with its lowest 50% of atoms held. In rev-vdW-DF2's tests of this slab with Cl, CO and an adatom, a finer k-mesh than the energies' moved an energy of adsorption by up to 0.01 eV (0.5%), a wider cell (where the site was the same) by 0.01 eV (0.6%), and more held layers by 0.07 eV (3.3%), where the percentages are of those energies' mean size.", "method": "Plane-wave PAW DFT. rev-vdW-DF2 made the structures and vibrations, from starts that learned potentials proposed, and r²SCAN+rVV10, optB88-vdW and RPBE are single points on those structures. optB88-vdW is close kin to rev-vdW-DF2, so their agreement shows little, and RPBE has no dispersion, so it binds large fragments too weakly. A star marks what is adsorbed. Each fragment is alone in its cell on a clean face, where a film that grows is crowded and rough. Energies are electronic, with no zero-point energy unless they say so. The slab is Ru100, with its lowest 50 atoms held, in a cell of 1.59 nm² by 25 Å, with a dipole correction. Its k-mesh is 2×2 shifted for structures and 3×3 shifted for energies, which are extrapolated from a Gaussian smearing of 0.2 eV. Each energy had a search for lower electronic states. rev-vdW-DF2's also tested for a magnet, and the other methods have spin only where it found one. Free molecules and solids were relaxed in rev-vdW-DF2 too, in cells and meshes of their own, and each method has one cutoff for them and the slab. Atoms count as bonded within 1.22 times the sum of their covalent radii plus 0.1 Å, and hollows of different stacking aren't told apart. Wavenumbers are with the slab held still, so by the reduced mass the stretch of a bond to one of its atoms is too low, by up to about half where that atom is much the lighter.", "search": "The learned potential PET-MAD relaxed 64 starts, which were made by docking it at random sites. It then tried 32 changes to the lowest. Another learned potential relaxed 96 more starts. DFT relaxed 4 of the proposed structures.", "known_errors": ["Against 9 binding energies of H, O and small molecules on Ru, Rh and Ir, derived from measurements, the mean absolute error was 0.33 eV (29% of the mean size) in rev-vdW-DF2, 0.49 (43%) in r²SCAN+rVV10, 0.33 (29%) in optB88-vdW and 0.29 (25%) in RPBE. In rev-vdW-DF2, all of them were too strong. RPBE's error is mostly that of NH₃ and two alkanes, which it binds too weakly or not at all. In rev-vdW-DF2, 7 differences between them of over 0.2 eV (0.61 on average) were 25% off, and 100% had the right sign. So rev-vdW-DF2 missed our pass mark (0.2 eV and 25%, with differences under 50% off and 85% right in sign). Trends between faces are barely tested. No measured case had a halogen, a precursor or a large ligand, or was on Mo or a compound.", "In all 26 whole reactions that were checked against tabulated enthalpies (of metal halides, carbonyls and RuO₄), all four methods put the way from the gaseous precursor to the film too far uphill, by a mean 1.6 to 1.9 eV a molecule (47% to 57% of the mean size). Their spread doesn't show this error, and how it's shared among the steps is unknown.", "A random 75 early fragments were searched again, about three times as hard and from another seed. In rev-vdW-DF2 that found a state over 0.1 eV lower (3% of a mean formation energy) in 6 of them, by at most 0.8 eV. The larger ones among them had had about 50 to 65 starts on PET-MAD, where later ones have 112."], "formation_energy_eV": {"reaction": "Ru(solid) + 8 CH4(g) + 4 NH3(g) → Ru(Me-amd)2* + 13 H2(g)", "rev-vdW-DF2": 6.48, "r²SCAN+rVV10": 7.28, "optB88-vdW": 6.36, "RPBE": 11.73, "range": "5.37 eV, 67% of their mean size (0.92 eV without RPBE)", "signs": "agree"}, "in_rev-vdW-DF2": {"bonded": "Ru to 4 Ru; N to 1 Ru (×4); C to 1 Ru (×2)", "bonds_to_the_slab_Å": {"Ru1–Ru(s)": [2.51, 2.52, 3.0, 3.1], "N6–Ru(s)": [2.1], "C7–Ru(s)": [2.21], "N12–Ru(s)": [2.11], "N21–Ru(s)": [2.1], "C22–Ru(s)": [2.22], "N27–Ru(s)": [2.11]}, "own_bonds_Å": {"Ru1–N6": 2.11, "C2–N6": 1.47, "N6–C7": 1.49, "C7–C8": 1.51, "Ru1–N12": 2.03, "C7–N12": 1.47, "N12–C13": 1.46, "Ru1–N21": 2.04, "C17–N21": 1.46, "N21–C22": 1.47, "C22–C23": 1.51, "Ru1–N27": 2.14, "C22–N27": 1.48, "N27–C28": 1.47}, "bader_charge_e": -0.75, "bader_charges_e": {"Ru1": 0.74, "C2": 0.32, "N6": -0.96, "C7": 0.43, "C8": 0.02, "N12": -0.98, "C13": 0.32, "C17": 0.31, "N21": -0.98, "C22": 0.43, "C23": 0.02, "N27": -0.97, "C28": 0.32}, "work_function_eV": {"clean": 5.29, "with_it": 3.94}, "d_band_centre_of_the_bonded_atoms_when_clean_eV": -1.46, "largest_move_of_a_slab_atom_Å": 0.21, "wavenumbers_cm-1": "71 91 103 109 137 147 151 166 175 184 218 246 250 252 265 271 278 286 309 325 328 329 332 334 342 347 396 428 449 506 515 549 556 599 604 711 715 807 815 999 1001 1010 1016 1064 1065 1071 1073 1076 1079 1108 1112 1120 1121 1139 1141 1190 1191 1341 1342 1375 1376 1381 1383 1391 1394 1406 1408 1415 1416 1422 1424 1430 1431 1439 1442 2797 2827 2881 2882 2890 2893 2924 2927 2945 2950 2997 3000 3000 3001 3016 3021 3031 3034", "poses_and_their_eV_above_it_on_the_structures_mesh": [["Ru to 4 Ru; N to 1 Ru (×4); C to 1 Ru (×2)", 0.0], ["Ru to 3 Ru; N to 1 Ru (×4); C to 1 Ru (×2)", 0.02], ["Ru to 3 Ru; N to 1 Ru (×4)", 0.29], ["Ru to 3 Ru; N to 1 Ru (×3)", 0.4]], "structure_Å": "Ru1 0.00 0.00 2.04; C2 -2.60 -1.49 3.10; H3 -3.26 -2.36 2.93; H4 -3.20 -0.58 2.96; H5 -2.21 -1.53 4.13; N6 -1.50 -1.48 2.12; C7 -0.56 -2.62 2.11; C8 -0.73 -3.67 3.19; H9 -0.62 -3.23 4.21; H10 0.01 -4.47 3.07; H11 -1.72 -4.14 3.11; N12 0.72 -1.90 2.08; C13 1.83 -2.40 2.87; H14 2.71 -1.76 2.70; H15 2.11 -3.44 2.57; H16 1.58 -2.41 3.94; C17 -1.73 2.52 2.81; H18 -1.48 2.57 3.89; H19 -1.97 3.55 2.47; H20 -2.62 1.90 2.67; N21 -0.62 1.94 2.06; C22 0.69 2.62 2.11; C23 0.90 3.64 3.21; H24 1.90 4.07 3.13; H25 0.18 4.46 3.10; H26 0.78 3.20 4.21; N27 1.58 1.44 2.11; C28 2.66 1.39 3.10; H29 2.26 1.38 4.13; H30 3.25 0.48 2.94; H31 3.34 2.25 2.98; Ru(s) 2.09 1.19 0.08; Ru(s) -1.97 -1.16 0.10; Ru(s) 0.87 -1.29 0.06; Ru(s) -0.71 1.35 0.04; Ru(s) -0.64 -3.50 0.08; Ru(s) 0.76 3.53 0.09"}, "run_times": ["a search for a fragment's poses with the learned potential PET-MAD (131 atoms): 366 s on 16 vCPUs (AMD EPYC).", "relaxations with a learned potential, and not DFT (131 atoms): 24 s on one shared H100.", "rev-vdW-DF2 relaxation of a slab, 5 runs (100 to 131 atoms): 82 to 618 s each on 16 vCPUs (AMD EPYC).", "rev-vdW-DF2 single point on a slab, with a search for lower electronic states, 4 runs (100 to 131 atoms): 47 to 998 s each on 16 vCPUs (AMD EPYC).", "r²SCAN+rVV10 single point on a slab, with a search for lower electronic states, 2 runs (100 to 131 atoms): 266 to 349 s each on 16 vCPUs (AMD EPYC).", "optB88-vdW single point on a slab, with a search for lower electronic states, 2 runs (100 to 131 atoms): 78 to 132 s each on 16 vCPUs (AMD EPYC).", "RPBE single point on a slab, with a search for lower electronic states, 2 runs (100 to 131 atoms): 54 to 80 s each on 16 vCPUs (AMD EPYC).", "rev-vdW-DF2 force constants of an adsorbate by finite differences in the DFT code, 6 runs (131 atoms): 906 to 1,171 s each on 16 vCPUs (AMD EPYC)."]}